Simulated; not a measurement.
{"formula": "Ag3Au8Zn2", "space_group": "Cmmm", "property": "Mössbauer parameters", "of": {"nucleus": "197Au"}, "method": {"name": "r²SCAN", "program": "dft", "known_error": "Those of linear gold(I) were 11 to 38% too small, and those of square-planar gold(III) up to 1.9 mm/s off, most of all where the measured one is near zero."}, "notes": ["Spin–orbit coupling is left out, which can move the gradients at and beside Au. In our tests it moved some heavy elements' by next to nothing, and Bi's in Bi₂Se₃ by over half."], "structure": {"cell": {"a": 7.73, "b": 15.689, "c": 3.993}, "sites": [["Ag", "2a", 0, 0, 0], ["Ag", "4h", 0.2856, 0, 0.5], ["Au", "4j", 0, 0.1327, 0.5], ["Au", "4j", 0, 0.3534, 0.5], ["Au", "8p", 0.2444, 0.3653, 0], ["Zn", "4i", 0, 0.2453, 0]], "relaxed_in": "r²SCAN", "starting_structure": "a calculated one from the Alexandria database"}, "values": {"sites": {"Au1": {"isomer_shift_mm_per_s": null, "quadrupole_splitting_mm_per_s": 1.69, "Vzz_1e21_V_per_m2": 15.8, "asymmetry": 0.24, "Vzz_axis": "along b"}, "Au2": {"isomer_shift_mm_per_s": null, "quadrupole_splitting_mm_per_s": 1.89, "Vzz_1e21_V_per_m2": 17.6, "asymmetry": 0.27, "Vzz_axis": "along b"}, "Au3": {"isomer_shift_mm_per_s": null, "quadrupole_splitting_mm_per_s": 2.0, "Vzz_1e21_V_per_m2": 18.8, "asymmetry": 0.05, "Vzz_axis": "at 37° to its shortest bond (to Zn)"}}}, "ground_state": {"method": "r²SCAN", "program": "dft", "energy_above_hull_meV_per_atom": 51, "magnetic_order": "none"}, "notes_on_the_results": {"notes": ["The parameters are for atoms at rest. Velocities are for the γ ray of 77.3 keV. The splitting has the sign of eQVzz, for the ground level's tabulated quadrupole moment Q of +547 mb (Stone, IAEA, INDC(NDS)-0833, 2021). A site's number counts its element's sites in the structure's order.", "At Au1 the isomer shift comes out as +1.42 mm/s.", "At Au2 the isomer shift comes out as +2.15 mm/s.", "At Au3 the isomer shift comes out as +1.85 mm/s.", "By Löwdin's projections in the DFT code, Au1's d orbitals hold 9.77 electrons, and dxy + dx²−y² − (dxz + dyz)/2 − dz² is −0.03, with z along the axis of Vzz; Au2's d orbitals hold 9.77 electrons, and dxy + dx²−y² − (dxz + dyz)/2 − dz² is −0.03, with z along the axis of Vzz; Au3's d orbitals hold 9.77 electrons, and dxy + dx²−y² − (dxz + dyz)/2 − dz² is −0.04, with z along the axis of Vzz. These counts move charge from anions to cations, so they compare only between sites with like neighbours, and to about 0.03 electron. A positive imbalance makes Vzz more positive, but uneven p orbitals, which aren't counted, often outweigh it.", "The isomer shift is against a source in Pt, from the density at the nucleus by a straight line that is fitted to the measured shifts of 12 sites. It misses those by nearly a fifth of their range, so the shift isn't given as a value.", "The remaining notes are on the crystal's structure and ground state.", "The crystal's relaxation began in space group P2/m with 13 atoms in the primitive cell, and ended within 0.03 Å of the higher symmetry of space group Cmmm."]}, "run_times": {"this_property": ["r²SCAN single point with electric field gradients (13 atoms, 768 k-points): 44 s on 16 vCPUs (Intel Xeon).", "r²SCAN single point with electric field gradients on a coarser k-mesh as a check (13 atoms, 420 k-points): 1.8 min on 4 vCPUs (Intel Xeon).", "r²SCAN single point (13 atoms, 360 k-points): 24 s on 16 vCPUs (Intel Xeon).", "Together these used 25 vCPU-minutes."]}}